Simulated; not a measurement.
{"formula": "Ac2SI2", "space_group": "R-3m", "property": "electric field gradients and quadrupole couplings", "method": {"name": "r²SCAN+rVV10", "program": "dft", "known_error": "In our tests on 74 crystals, 83 quadrupole couplings of various elements lay typically 10% from the measured ones, and within 25% four times in five, though small ones can be far off."}, "notes": ["The gradients are for atoms at rest. Vzz is the tensor's principal value of largest size. A coupling is the size of eQVzz/h, for the isotope's tabulated quadrupole moment Q (Stone, IAEA, INDC(NDS)-0833, 2021).", "Spin–orbit coupling is left out, which can move the gradients at and beside I. In our tests it moved some heavy elements' by next to nothing, and Bi's in Bi₂Se₃ by over half.", "We haven't compared a gradient at Ac with measurement, so the known error doesn't cover it."], "caution": "Some of these results are doubtful; see the notes after them.", "structure": {"cell": {"a": 4.428, "c": 32.747}, "sites": [["Ac", "6c", 0, 0, 0.3818], ["S", "3a", 0, 0, 0], ["I", "6c", 0, 0, 0.2179]], "relaxed_in": "r²SCAN+rVV10", "starting_structure": "a calculated one from the Alexandria database"}, "values": {"sites": {"Ac": {"Vzz_1e21_V_per_m2": 0.55, "asymmetry": 0.03}, "S": {"Vzz_1e21_V_per_m2": 0.04}, "I": {"Vzz_1e21_V_per_m2": 3.28, "asymmetry": 0.0, "Vzz_axis": "along c", "isotope": "127I", "quadrupole_coupling_size_MHz": 54.6, "highest_NQR_line_MHz": 16.4}}}, "ground_state": {"method": "r²SCAN+rVV10", "program": "dft", "energy_above_hull_meV_per_atom": 0, "magnetic_order": "none"}, "notes_on_the_results": {"notes": ["By Löwdin's projections, I's p orbital along the axis of Vzz holds 1.72 electrons, and the two across it 1.72 each on average. These counts move charge from anions to cations, so they compare only between sites with like neighbours, and to about 0.03 electron. In our tests an imbalance of under 0.2 electron followed the gradient poorly.", "At Ac and S, a coarser mesh of k-points may change the gradient by up to a quarter, or by 0.04 × 10²¹ V/m² where it is small.", "At S the asymmetry comes out as 0.12, and 33S's coupling and highest NQR line as 0.061 and 0.031 MHz. Only Vzz is given as a value, and it shows only that the gradient is near zero, since in a metal so small a one may be mostly the k-mesh's noise.", "The remaining notes are on the crystal's structure and ground state.", "The crystal's relaxation moved far from the starting structure.", "The crystal's relaxation began in space group C2/m with 5 atoms in the primitive cell, and ended within 0.03 Å of the higher symmetry of space group R-3m."]}, "run_times": {"this_property": ["r²SCAN+rVV10 single point with electric field gradients, 2 runs (5 atoms): 33 s (1,125 k-points) and 48 s (2,304 k-points) on 16 vCPUs (Intel Xeon).", "r²SCAN+rVV10 single point (5 atoms, 484 k-points): 26 s on 16 vCPUs (Intel Xeon).", "Together these used 29 vCPU-minutes."]}}